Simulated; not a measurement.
{"material": "amorphous SiO₂/largely crystalline HfO₂ with an oxide layer of 75% Ti and 25% Dy", "family": "dipole layers between amorphous silica and largely crystalline hafnia", "design": {"dopant": "Dy", "codopant": "Ti", "share": 75}, "added_cations_1e14_per_cm2": {"Dy": 1.81, "Ti": 5.44}, "method": "Learned potentials made this structure. NEP89 quenched the two films, and PET-MAD relaxed them, and then, with every mass set to 25 u, melted the middle of the stack at 5000 K, held it at 3200 K for 4.5 ps, cooled it to 1400 K in 9 ps and then to 100 K, and relaxed it. r²SCAN in our DFT code at 500 eV (PAW, Γ point, dipole correction) then relaxed it for up to 12 steps, towards 0.12 eV/Å. Atoms tagged 0 stayed where the potentials put them, and those tagged 2 moved as one body. The undoped stacks' and crystalline oxides' values were calculated beforehand in our DFT code, with the same PAW files. A threshold shift is the vacuum step of a blank, which is the same stack with a layer of HfO₂, less this stack's. The learned potential is poor for open 4f shells, so it melted Y in place of Dy, and only the DFT relaxation tells the two apart. There Dy is trivalent, with its 4f electrons held in the core, so their levels are left out of the gap.", "check_against_measurements": "This method missed its check: for six elements, differences between mean shifts were 0.32 V off, where 0.25 was allowed and predicting no change gives 0.44. That supports a large change's direction, and not its size. The other quantities are unchecked. Measured with Dy alone, in other stacks: about −0.25 V from a 1 nm cap, of which an unknown share reached the interface (Van Elshocht et al., Journal of Vacuum Science and Technology B 27, 209, 2009). Measured with Ti alone, in other stacks: about +0.25 V for 1 nm of its oxide (Maeng et al., Applied Physics Letters 96, 082905, 2010).", "limits": "There is no silicon channel, gate metal or fixed charge, and the layer was put at the interface by hand. The potentials have no explicit long-range electrostatics. PET-MAD's energies favour large dipoles more than r²SCAN's do, so it probably exaggerates differences between layers. The slab's free faces can set its gap. The melt's height is fixed by an assumed volume for each oxide, which the added thickness mostly repeats.", "note": "This is one small glass. Its step scatters from glass to glass by 0.6 to 1.2 V, depending on the layer, so only the mean of many is a prediction. A state's shares are as our DFT code divides it among the atoms, and another division would give other shares.", "caution": "Some of these results are doubtful; see the notes after them.", "zero_of_the_shifts": "The blank only adds HfO₂ to HfO₂, which should shift nothing, yet its vacuum step lies 0.26 ± 0.05 V from that of the stack with no layer, for an unknown cause. So the zero of these shifts is unsure by about that much, and those from the blank were mostly more negative than the measured ones. This layer's mean shift is negative from the blank and positive from the stack with no layer, so the calculation doesn't show which way it moves a threshold.", "threshold_shift_of_all_cells_V": {"mean": -0.011, "standard_error": 0.064, "cells": 127, "mean_from_the_stack_with_no_layer": 0.257}, "r2SCAN": {"vacuum_step_hafnia_less_silica_eV": -2.024, "slab_gap_eV": 2.83, "highest_filled_state_shares": {"O": 0.95, "Si": 0.04, "Hf": 0.0, "Ti": 0.0, "Dy": 0.01}, "lowest_empty_state_shares": {"O": 0.19, "Si": 0.01, "Hf": 0.02, "Ti": 0.77, "Dy": 0.0}, "threshold_shift_V": 0.436, "largest_force_left_eV_per_angstrom": 0.829, "dopants": {"Dy": {"effective_coordination_number": 4.29, "oxygen_bond_angstrom": 2.179, "share_of_its_oxygens_on_Si": 1.0, "share_of_its_oxygens_on_Hf": 0.0}, "Ti": {"effective_coordination_number": 4.12, "oxygen_bond_angstrom": 1.846, "share_of_its_oxygens_on_Si": 0.36, "share_of_its_oxygens_on_Hf": 0.55}}, "Si_O_Si_bridges": 39, "oxygens_on_one_Si": 18, "O_O_bonds": 0}, "structure_from_the_learned_potentials": {"cell_angstrom": [10.5, 10.5, 29.0], "elements": "O Si O O Si O O O O O O O Si Si O O Si Si O O Si O O O O O O Si Si O Si Si O Si Si Si O Si O O O Si Si O O O O O Si Si O O Si Si O O O O O O Si O O O O Si O O O O Si O O O O Hf O O Hf O O O O O O O Hf O O O O O O Hf O O O O Hf O O O Hf Hf O O Hf Hf O O O O O O O O Hf O Hf O Hf Hf O Hf O Hf O Hf O Hf Hf O Hf O O Hf O Hf Hf O O Hf O Hf O O Ti O O Dy O Ti O O Ti O O O Ti O Ti Ti Dy O O O O", "tags": "11101010001001110000010010011111101100010101111100010010000101001011001012222211221111222121212211221211112221111112122212222121211121212221121111111111111111111111111", "positions_angstrom": [[2.768, 5.415, 10.341], [2.653, 1.862, 16.287], [9.483, 1.413, 11.848], [10.174, 3.996, 5.236], [7.828, 1.437, 11.4], [6.128, 1.006, 5.714], [5.533, 1.512, 10.096], [4.032, 7.667, 8.338], [0.287, 7.834, 7.552], [8.171, 8.088, 7.902], [7.214, 0.225, 12.301], [9.475, 1.37, 5.628], [5.433, 10.312, 6.608], [3.547, 4.145, 9.575], [9.848, 8.352, 9.857], [1.501, 0.993, 11.821], [9.619, 8.668, 8.302], [2.504, 10.096, 6.87], [2.319, 4.42, 5.615], [2.261, 8.677, 6.068], [0.765, 8.012, 6.008], [6.984, 7.002, 10.029], [1.303, 0.606, 6.497], [10.314, 9.224, 5.397], [8.311, 6.832, 12.427], [5.412, 8.695, 6.291], [7.575, 3.194, 5.538], [2.788, 7.311, 14.266], [6.041, 9.756, 12.995], [5.105, 4.18, 10.075], [6.865, 6.896, 11.645], [0.161, 0.335, 12.428], [10.223, 4.088, 9.79], [4.936, 7.294, 7.033], [5.825, 3.909, 11.523], [2.086, 5.846, 11.752], [6.409, 2.52, 7.84], [6.594, 1.3, 8.902], [6.242, 6.45, 7.48], [2.76, 2.819, 10.099], [8.523, 5.543, 8.46], [0.538, 8.114, 10.923], [10.264, 0.127, 6.281], [7.984, 1.179, 9.776], [0.084, 0.293, 14.047], [4.639, 10.472, 12.887], [6.184, 5.438, 12.02], [6.198, 8.226, 12.359], [9.132, 2.937, 5.945], [0.816, 5.0, 5.868], [6.099, 10.469, 8.091], [1.993, 8.152, 10.235], [6.217, 2.586, 6.215], [9.75, 4.507, 8.334], [2.088, 6.325, 15.359], [9.269, 3.171, 7.549], [0.504, 5.069, 7.466], [4.152, 6.164, 6.157], [0.719, 6.55, 5.304], [4.245, 9.398, 10.383], [3.755, 4.588, 6.388], [4.627, 3.255, 12.478], [2.544, 9.824, 8.462], [3.454, 4.271, 7.951], [0.655, 6.633, 11.619], [7.463, 6.754, 8.473], [7.178, 2.944, 11.667], [0.088, 9.257, 12.009], [3.888, 0.28, 6.468], [4.923, 3.544, 5.889], [3.285, 8.694, 9.376], [9.679, 10.195, 7.744], [3.476, 2.578, 17.522], [2.832, 2.469, 21.744], [0.106, 2.46, 21.938], [4.236, 7.71, 22.234], [2.864, 0.712, 23.695], [8.116, 0.712, 23.695], [7.475, 9.06, 19.606], [1.363, 2.756, 19.451], [0.1, 5.957, 21.943], [8.11, 4.211, 23.709], [4.419, 4.186, 20.109], [9.476, 3.783, 15.162], [2.692, 2.721, 14.879], [8.76, 4.963, 17.391], [9.483, 4.207, 22.234], [2.86, 4.209, 23.704], [0.425, 0.705, 23.753], [4.321, 4.949, 14.686], [2.823, 5.954, 21.747], [7.139, 3.92, 19.794], [8.073, 5.955, 21.748], [7.983, 5.596, 19.337], [8.083, 2.471, 21.748], [0.107, 9.455, 21.935], [8.629, 9.269, 17.928], [4.082, 7.737, 20.129], [1.574, 2.46, 23.326], [8.113, 7.708, 23.699], [0.452, 9.114, 16.501], [5.671, 7.715, 23.764], [4.458, 9.396, 16.152], [7.703, 2.012, 19.777], [9.787, 4.738, 20.016], [1.692, 8.473, 14.023], [4.236, 4.211, 22.233], [6.825, 2.463, 23.331], [5.352, 9.46, 21.942], [6.386, 3.551, 16.064], [9.371, 0.862, 20.129], [6.314, 5.583, 18.035], [9.238, 7.663, 19.929], [3.756, 0.697, 20.004], [6.636, 0.386, 19.682], [0.421, 7.708, 23.759], [5.695, 5.378, 16.101], [5.676, 0.711, 23.756], [9.488, 7.706, 22.231], [5.669, 4.211, 23.762], [0.006, 8.562, 18.39], [4.242, 0.713, 22.23], [2.861, 7.708, 23.701], [6.82, 5.96, 23.334], [5.357, 2.464, 21.941], [3.3, 2.6, 19.488], [5.349, 5.963, 21.948], [2.898, 9.333, 19.578], [2.83, 9.458, 21.746], [4.708, 6.03, 19.212], [0.944, 5.96, 19.918], [8.849, 2.291, 18.11], [1.573, 9.455, 23.326], [1.358, 7.901, 19.899], [8.082, 9.458, 21.746], [0.224, 1.511, 18.561], [0.419, 4.207, 23.76], [9.493, 0.707, 22.228], [6.823, 9.46, 23.328], [0.529, 6.599, 17.854], [6.615, 7.284, 19.703], [1.569, 5.955, 23.33], [1.138, 1.569, 16.802], [8.168, 2.9, 16.313], [6.998, 6.523, 15.166], [7.987, 0.96, 15.898], [3.381, 3.879, 13.712], [3.456, 0.518, 15.893], [2.563, 5.395, 19.016], [0.816, 2.98, 11.113], [3.063, 6.602, 12.809], [8.379, 7.093, 14.219], [4.13, 7.881, 14.925], [4.079, 6.027, 17.239], [0.188, 9.121, 14.787], [9.923, 6.558, 14.966], [1.185, 4.361, 16.786], [1.064, 10.211, 18.964], [7.563, 9.774, 16.066], [1.838, 4.399, 12.551], [10.094, 5.139, 16.172], [2.178, 5.786, 17.11], [3.821, 0.845, 11.127], [3.389, 8.872, 17.737], [6.261, 9.643, 14.666], [6.18, 9.41, 17.231], [8.738, 8.839, 14.795]]}, "structure_after_r2SCAN": {"cell_angstrom": [10.5, 10.5, 29.0], "elements": "O Si O O Si O O O O O O O Si Si O O Si Si O O Si O O O O O O Si Si O Si Si O Si Si Si O Si O O O Si Si O O O O O Si Si O O Si Si O O O O O O Si O O O O Si O O O O Si O O O O Hf O O Hf O O O O O O O Hf O O O O O O Hf O O O O Hf O O O Hf Hf O O Hf Hf O O O O O O O O Hf O Hf O Hf Hf O Hf O Hf O Hf O Hf Hf O Hf O O Hf O Hf Hf O O Hf O Hf O O Ti O O Dy O Ti O O Ti O O O Ti O Ti Ti Dy O O O O", "tags": "11101010001001110000010010011111101100010101111100010010000101001011001012222211221111222121212211221211112221111112122212222121211121212221121111111111111111111111111", "positions_angstrom": [[2.75, 5.323, 10.284], [3.479, 1.537, 15.932], [9.664, 1.487, 11.679], [10.174, 3.996, 5.236], [8.001, 1.471, 11.276], [6.128, 1.006, 5.714], [5.615, 1.53, 10.146], [4.032, 7.667, 8.338], [0.287, 7.834, 7.552], [8.171, 8.088, 7.902], [7.545, 0.208, 12.192], [9.475, 1.37, 5.628], [5.433, 10.312, 6.608], [3.661, 4.126, 9.548], [9.895, 8.364, 9.868], [1.647, 1.02, 11.638], [9.619, 8.668, 8.302], [2.504, 10.096, 6.87], [2.319, 4.42, 5.615], [2.261, 8.677, 6.068], [0.765, 8.012, 6.008], [6.947, 6.989, 9.981], [1.303, 0.606, 6.497], [10.314, 9.224, 5.397], [8.578, 6.792, 12.144], [5.412, 8.695, 6.291], [7.575, 3.194, 5.538], [3.282, 7.551, 13.894], [6.41, 9.733, 12.906], [5.224, 4.263, 10.031], [7.037, 6.881, 11.577], [0.309, 0.414, 12.267], [10.256, 4.094, 9.786], [4.936, 7.294, 7.033], [5.994, 3.941, 11.445], [2.223, 5.849, 11.72], [6.409, 2.52, 7.84], [6.594, 1.3, 8.902], [6.242, 6.45, 7.48], [2.958, 2.777, 10.101], [8.523, 5.543, 8.46], [0.62, 8.107, 10.891], [10.264, 0.127, 6.281], [8.043, 1.183, 9.668], [0.349, 0.451, 13.89], [5.037, 10.498, 12.899], [6.389, 5.432, 12.031], [6.451, 8.23, 12.243], [9.132, 2.937, 5.945], [0.816, 5.0, 5.868], [6.099, 10.469, 8.091], [2.047, 8.086, 10.176], [6.217, 2.586, 6.215], [9.75, 4.507, 8.334], [2.519, 6.782, 15.106], [9.269, 3.171, 7.549], [0.504, 5.069, 7.466], [4.152, 6.164, 6.157], [0.719, 6.55, 5.304], [4.25, 9.413, 10.402], [3.755, 4.588, 6.388], [4.805, 3.347, 12.426], [2.544, 9.824, 8.462], [3.454, 4.271, 7.951], [0.797, 6.668, 11.684], [7.463, 6.754, 8.473], [7.336, 2.966, 11.568], [0.243, 9.292, 11.991], [3.888, 0.28, 6.468], [4.923, 3.544, 5.889], [3.314, 8.714, 9.36], [9.679, 10.195, 7.744], [4.234, 2.444, 17.069], [3.561, 2.144, 21.268], [0.835, 2.135, 21.463], [4.965, 7.385, 21.758], [3.593, 0.387, 23.219], [8.845, 0.387, 23.22], [8.07, 8.691, 19.006], [2.049, 2.497, 18.959], [0.829, 5.632, 21.467], [8.839, 3.886, 23.234], [5.072, 3.877, 19.659], [10.259, 3.317, 14.818], [3.305, 2.206, 14.433], [9.423, 4.585, 16.918], [10.212, 3.882, 21.759], [3.589, 3.884, 23.229], [1.154, 0.38, 23.278], [4.424, 4.808, 14.867], [3.552, 5.63, 21.271], [7.841, 3.572, 19.37], [8.802, 5.63, 21.273], [8.676, 5.212, 18.846], [8.812, 2.146, 21.273], [0.836, 9.13, 21.459], [9.354, 9.021, 17.474], [4.8, 7.465, 19.651], [2.303, 2.135, 22.851], [8.842, 7.383, 23.224], [1.085, 8.998, 16.132], [6.4, 7.39, 23.288], [5.179, 9.023, 15.968], [8.437, 1.669, 19.311], [10.497, 4.422, 19.529], [2.338, 8.82, 13.57], [4.965, 3.886, 21.758], [7.554, 2.138, 22.855], [6.081, 9.135, 21.466], [7.129, 3.456, 15.214], [10.104, 0.58, 19.683], [6.911, 5.006, 17.54], [9.849, 7.38, 19.397], [4.427, 0.382, 19.498], [7.352, 0.069, 19.235], [1.15, 7.383, 23.283], [6.303, 5.176, 15.65], [6.405, 0.386, 23.281], [10.217, 7.381, 21.755], [6.398, 3.886, 23.287], [0.696, 8.181, 17.946], [4.971, 0.388, 21.754], [3.59, 7.383, 23.226], [7.549, 5.635, 22.858], [6.086, 2.139, 21.466], [3.99, 2.307, 19.027], [6.078, 5.638, 21.472], [3.512, 9.03, 19.17], [3.559, 9.134, 21.27], [5.415, 5.741, 18.75], [1.719, 5.539, 19.376], [9.583, 2.001, 17.658], [2.302, 9.13, 22.851], [2.019, 7.484, 19.458], [8.811, 9.133, 21.271], [0.919, 1.177, 18.125], [1.148, 3.882, 23.285], [10.222, 0.382, 21.753], [7.552, 9.135, 22.853], [1.206, 6.189, 17.373], [7.292, 6.828, 19.143], [2.298, 5.63, 22.855], [1.989, 1.189, 16.46], [8.787, 2.702, 15.891], [7.553, 6.507, 14.905], [8.492, 0.708, 15.695], [3.563, 3.807, 13.682], [4.438, 0.268, 15.733], [3.338, 5.104, 18.357], [1.019, 3.066, 11.028], [3.37, 6.614, 12.56], [8.96, 6.919, 13.902], [4.741, 7.866, 14.43], [4.892, 6.256, 16.829], [0.799, 9.267, 14.448], [10.405, 6.031, 14.456], [2.109, 4.248, 15.864], [1.674, 9.847, 18.622], [8.239, 9.5, 15.808], [2.011, 4.43, 12.59], [10.831, 4.798, 15.716], [3.05, 5.68, 16.459], [3.962, 0.817, 11.259], [3.819, 8.582, 17.31], [6.862, 9.469, 14.503], [6.907, 8.91, 17.078], [9.442, 8.612, 14.542]]}, "notes_on_the_results": {"known_limit": "Where our DFT code holds a lanthanide's 4f shell in the core, it uses pslibrary's PAW files with an added f projector. That projector was set by agreement with VASP, so a repeat in VASP isn't wholly independent. "}, "run_times": ["melt and quench of 2 cells with the learned potential PET-MAD, 64 runs (167 atoms): 2,048 to 5,146 s each on 4 vCPUs (AMD EPYC, Intel Xeon).", "r²SCAN relaxation in our DFT code, 127 runs (167 atoms): 100 to 1,174 s each on 16 vCPUs (AMD EPYC, Intel Xeon).", "HSE06 single point in our DFT code, 4 runs (167 atoms): 507 to 1,115 s each on 16 vCPUs (AMD EPYC, Intel Xeon)."]}